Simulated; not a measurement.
{"formula": "AgMg(SeO3)2", "space_group": "C2/m", "property": "Bader charges", "method": {"name": "r²SCAN, with Bader's analysis of the density", "program": "our DFT code", "known_error": "In our tests on over 100 crystals, our DFT code's and VASP's mean charges of an element differed by 0.01 e in the median, and by about 0.3 e at most, in perchlorates, where our DFT code's match a calculation with all the electrons."}, "notes": ["A Bader charge is not an oxidation state: in a salt it's usually smaller, and in an alloy it also counts how the atoms share the space.", "Our own script averages the atoms' charges, and gives any maximum of the density on a bond between two like atoms of a non-metal or metalloid to those atoms.", "The remaining notes are on the crystal's structure and ground state.", "r²SCAN can choose the wrong magnetic order, or give one to a crystal that really has none."], "caution": "The crystal's structure or ground state is in some doubt; see the notes after the results.", "structure": {"cell": {"a": 8.291, "b": 5.443, "c": 6.5, "beta": 94.23}, "sites": [["Ag", "2a", 0, 0, 0], ["Mg", "2c", 0, 0, 0.5], ["Se", "4i", 0.3502, 0, 0.7728], ["O", "4i", 0.2437, 0, 0.5504], ["O", "8j", 0.0161, 0.2568, 0.2512]], "relaxed_in": "r²SCAN", "starting_structure": "a calculated one from the Open Quantum Materials Database"}, "values": {"mean_charges_e": {"Ag": 0.97, "Mg": 1.78, "Se": 2.03, "O": -1.14}, "mean_basin_volumes_Å3": {"Ag": 18.4, "Mg": 4.8, "Se": 16.5, "O": 15.0}}, "ground_state": {"method": "r²SCAN", "program": "our DFT code", "energy_above_hull_meV_per_atom": 83, "magnetic_order": "antiferromagnetic"}, "notes_on_the_results": {"notes": ["The remaining notes are on the crystal's structure and ground state.", "Without a U, the gap in r²SCAN of a compound with moments on an open d shell can be several times too narrow."]}, "run_times": {"this_property": ["Our DFT code, r²SCAN single point with Bader charges (20 atoms, 140 k-points, spin-polarised): 37 s on 16 vCPUs (AMD EPYC)."]}}